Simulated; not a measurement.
{"series": "decomposition of an adsorbed fragment, as the crystal changes (reaction: SiHCl₂* → SiHCl* + Cl*; face: (001)-2×1; cover of the other sites: none; site: the two atoms of one dimer; other atom's group: H)", "what_changes": "the crystal", "about": "These values are gathered from the members' own records, and the series may have further members that aren't given here. A pair of members is compared in the methods that have both. The methods disagree on it if two put it in opposite orders, each by more than any stated margin, and it's otherwise too close to tell if one is within that margin. Signs are counted likewise. A percentage is null where the mean size is within the margin. Agreement between methods doesn't show that they're right.", "quantities": [{"quantity": "the barrier from the lowest earlier minimum on the surface to the saddle, in eV", "methods_and_checks": ["Plane-wave PAW DFT on slabs in the DFT code, with no zero-point terms. A learned potential proposed the structures, r²SCAN+rVV10 converged them, and any other method is a single point on those. This sort of step missed our check against measurements. Against a barrier that we estimated from the measured lifetime of SiH₃ on Si(001) and an assumed prefactor, with zero-point terms added and the lowest of our mechanisms, r²SCAN+rVV10 was 0.34 eV too low (36% of its size). On the same structures the error was 0.34 eV (37%) in HSE06-D3(BJ), 0.53 eV (56%) in rev-vdW-DF2, 0.40 eV (43%) in RPBE. RPBE has no dispersion term, so can put a state that dispersion binds, as it does a large adsorbed molecule, far too high. The methods' agreement is therefore also counted without it."], "members": [{"member": "Ge, at the two atoms of one dimer (Ge–SiHCl₂ and Ge–H)", "note": "Its own record lists a doubt.", "r²SCAN+rVV10": 1.23, "HSE06-D3(BJ)": 1.28, "rev-vdW-DF2": 1.06, "RPBE": 1.21}, {"member": "Si, at the two atoms of one dimer (Si–SiHCl₂ and Si–H)", "note": "Its own record lists a doubt.", "r²SCAN+rVV10": 0.6, "HSE06-D3(BJ)": 0.62, "rev-vdW-DF2": 0.53, "RPBE": 0.71}], "agreement": {"margin": 0.03, "all methods but RPBE": {"on_each_member's_sign": {"agree": 2, "disagree": 0}, "on_each_pair's_order": {"agree": 1, "disagree": 0}}, "all methods": {"on_each_member's_sign": {"agree": 2, "disagree": 0}, "on_each_pair's_order": {"agree": 1, "disagree": 0}}, "HSE06-D3(BJ) against r²SCAN+rVV10": {"on_each_member's_sign": {"agree": 2, "disagree": 0}, "on_each_pair's_order": {"agree": 1, "disagree": 0}, "mean_difference": 0.035, "mean_absolute_difference_as_percent_of_the_mean_size": 3.8, "mean_absolute_difference_in_changes_between_members_as_percent_of_their_mean_size": 4.8}, "rev-vdW-DF2 against r²SCAN+rVV10": {"on_each_member's_sign": {"agree": 2, "disagree": 0}, "on_each_pair's_order": {"agree": 1, "disagree": 0}, "mean_difference": -0.12, "mean_absolute_difference_as_percent_of_the_mean_size": 13.1, "mean_absolute_difference_in_changes_between_members_as_percent_of_their_mean_size": 15.9}, "RPBE against r²SCAN+rVV10": {"on_each_member's_sign": {"agree": 2, "disagree": 0}, "on_each_pair's_order": {"agree": 1, "disagree": 0}, "mean_difference": 0.045, "mean_absolute_difference_as_percent_of_the_mean_size": 7.1, "mean_absolute_difference_in_changes_between_members_as_percent_of_their_mean_size": 20.6}}}, {"quantity": "the largest rise on the whole way from the reactants to the products, any desorption included, in eV", "methods_and_checks": ["Plane-wave PAW DFT on slabs in the DFT code, with no zero-point terms. A learned potential proposed the structures, r²SCAN+rVV10 converged them, and any other method is a single point on those. This sort of step missed our check against measurements. Against a barrier that we estimated from the measured lifetime of SiH₃ on Si(001) and an assumed prefactor, with zero-point terms added and the lowest of our mechanisms, r²SCAN+rVV10 was 0.34 eV too low (36% of its size). On the same structures the error was 0.34 eV (37%) in HSE06-D3(BJ), 0.53 eV (56%) in rev-vdW-DF2, 0.40 eV (43%) in RPBE. RPBE has no dispersion term, so can put a state that dispersion binds, as it does a large adsorbed molecule, far too high. The methods' agreement is therefore also counted without it."], "members": [{"member": "Ge, at the two atoms of one dimer (Ge–SiHCl₂ and Ge–H)", "note": "Its own record lists a doubt.", "r²SCAN+rVV10": 1.23, "HSE06-D3(BJ)": 1.28, "rev-vdW-DF2": 1.06, "RPBE": 1.21}, {"member": "Si, at the two atoms of one dimer (Si–SiHCl₂ and Si–H)", "note": "Its own record lists a doubt.", "r²SCAN+rVV10": 0.6, "HSE06-D3(BJ)": 0.62, "rev-vdW-DF2": 0.53, "RPBE": 0.71}], "agreement": {"margin": 0.03, "all methods but RPBE": {"on_each_member's_sign": {"agree": 2, "disagree": 0}, "on_each_pair's_order": {"agree": 1, "disagree": 0}}, "all methods": {"on_each_member's_sign": {"agree": 2, "disagree": 0}, "on_each_pair's_order": {"agree": 1, "disagree": 0}}, "HSE06-D3(BJ) against r²SCAN+rVV10": {"on_each_member's_sign": {"agree": 2, "disagree": 0}, "on_each_pair's_order": {"agree": 1, "disagree": 0}, "mean_difference": 0.035, "mean_absolute_difference_as_percent_of_the_mean_size": 3.8, "mean_absolute_difference_in_changes_between_members_as_percent_of_their_mean_size": 4.8}, "rev-vdW-DF2 against r²SCAN+rVV10": {"on_each_member's_sign": {"agree": 2, "disagree": 0}, "on_each_pair's_order": {"agree": 1, "disagree": 0}, "mean_difference": -0.12, "mean_absolute_difference_as_percent_of_the_mean_size": 13.1, "mean_absolute_difference_in_changes_between_members_as_percent_of_their_mean_size": 15.9}, "RPBE against r²SCAN+rVV10": {"on_each_member's_sign": {"agree": 2, "disagree": 0}, "on_each_pair's_order": {"agree": 1, "disagree": 0}, "mean_difference": 0.045, "mean_absolute_difference_as_percent_of_the_mean_size": 7.1, "mean_absolute_difference_in_changes_between_members_as_percent_of_their_mean_size": 20.6}}}, {"quantity": "the reaction energy, in eV", "methods_and_checks": ["Plane-wave PAW DFT on slabs in the DFT code, with no zero-point terms. A learned potential proposed the structures, r²SCAN+rVV10 converged them, and any other method is a single point on those. This sort of step missed our check against measurements. Against a barrier that we estimated from the measured lifetime of SiH₃ on Si(001) and an assumed prefactor, with zero-point terms added and the lowest of our mechanisms, r²SCAN+rVV10 was 0.34 eV too low (36% of its size). On the same structures the error was 0.34 eV (37%) in HSE06-D3(BJ), 0.53 eV (56%) in rev-vdW-DF2, 0.40 eV (43%) in RPBE. RPBE has no dispersion term, so can put a state that dispersion binds, as it does a large adsorbed molecule, far too high. The methods' agreement is therefore also counted without it."], "members": [{"member": "Ge, at the two atoms of one dimer (Ge–SiHCl₂ and Ge–H)", "note": "Its own record lists a doubt.", "r²SCAN+rVV10": 0.01, "HSE06-D3(BJ)": 0.06, "rev-vdW-DF2": 0.11, "RPBE": 0.02}, {"member": "Si, at the two atoms of one dimer (Si–SiHCl₂ and Si–H)", "note": "Its own record lists a doubt.", "r²SCAN+rVV10": -0.81, "HSE06-D3(BJ)": -0.76, "rev-vdW-DF2": -0.7, "RPBE": -0.75}], "agreement": {"margin": 0.03, "all methods but RPBE": {"on_each_member's_sign": {"agree": 1, "disagree": 0, "too_close_to_tell": 1}, "on_each_pair's_order": {"agree": 1, "disagree": 0}}, "all methods": {"on_each_member's_sign": {"agree": 1, "disagree": 0, "too_close_to_tell": 1}, "on_each_pair's_order": {"agree": 1, "disagree": 0}}, "HSE06-D3(BJ) against r²SCAN+rVV10": {"on_each_member's_sign": {"agree": 1, "disagree": 0, "too_close_to_tell": 1}, "on_each_pair's_order": {"agree": 1, "disagree": 0}, "mean_difference": 0.05, "mean_absolute_difference_as_percent_of_the_mean_size": 12.2, "mean_absolute_difference_in_changes_between_members_as_percent_of_their_mean_size": 0.0}, "rev-vdW-DF2 against r²SCAN+rVV10": {"on_each_member's_sign": {"agree": 1, "disagree": 0, "too_close_to_tell": 1}, "on_each_pair's_order": {"agree": 1, "disagree": 0}, "mean_difference": 0.105, "mean_absolute_difference_as_percent_of_the_mean_size": 25.6, "mean_absolute_difference_in_changes_between_members_as_percent_of_their_mean_size": 1.2}, "RPBE against r²SCAN+rVV10": {"on_each_member's_sign": {"agree": 1, "disagree": 0, "too_close_to_tell": 1}, "on_each_pair's_order": {"agree": 1, "disagree": 0}, "mean_difference": 0.035, "mean_absolute_difference_as_percent_of_the_mean_size": 8.5, "mean_absolute_difference_in_changes_between_members_as_percent_of_their_mean_size": 6.1}}}]}